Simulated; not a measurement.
{"formula": "Sr2ZnTe3", "space_group": "Pnma", "property": "spin–orbit splittings at the band edges", "method": {"name": "r²SCAN with spin–orbit coupling", "program": "dft", "known_error": "In our tests on 11 semiconductors with no atom heavier than tellurium, r²SCAN's split-off energies were typically 5% under the measured ones (in Carrier and Wei, arXiv:cond-mat/0403409), while its gaps are usually too narrow, and its spin splittings have had only one test against measurement (Sakano et al., arXiv:1205.3005)."}, "notes": ["The bands, and so the gap, were made self-consistent with spin–orbit coupling, with no atom moved.", "The crystal has an inversion, which with time reversal keeps every level twofold, so no band's spins are split.", "The remaining notes are on the crystal's structure and ground state.", "The gap in r²SCAN+rVV10 is typically 20 to 30% too narrow, by our tests.", "With spin–orbit coupling a gap in r²SCAN+rVV10 is usually too narrow, so it needn't be nearer the real one than the gap without."], "caution": "Some of these results are doubtful; see the notes after them.", "values": {"r²SCAN_gap_without_the_coupling_eV": 1.81, "r²SCAN_gap_with_the_coupling_eV": 1.59, "valence_top_at": "Γ", "conduction_bottom_at": "Γ", "valence_spin_splitting_meV": 0, "valence_spin_splitting_coefficient_α_eV_Å": 0, "conduction_spin_splitting_meV": 0, "conduction_spin_splitting_coefficient_α_eV_Å": 0}, "structure": {"cell": {"a": 9.465, "b": 4.485, "c": 18.322}, "sites": [["Sr", "4c", 0.0751, 0.25, 0.2132], ["Sr", "4c", 0.2523, 0.25, 0.9608], ["Zn", "4c", 0.1364, 0.25, 0.6366], ["Te", "4c", 0.005, 0.25, 0.4005], ["Te", "4c", 0.1905, 0.25, 0.7781], ["Te", "4c", 0.3823, 0.25, 0.5702]], "relaxed_in": "r²SCAN+rVV10", "starting_structure": "a calculated one from the Alexandria database"}, "ground_state": {"method": "r²SCAN+rVV10", "program": "dft", "energy_above_hull_meV_per_atom": 68, "magnetic_order": "none"}, "notes_on_the_results": {"notes": ["Without the coupling, the valence edge at Γ has three levels within 159 meV. With it, the second pair of levels there lies 81 meV lower than the first, and the third 325 meV lower. The closest fit to one threefold level has a split-off energy of 260 meV. That doesn't count as a value, since without the coupling another level lies only 26 meV beyond them, and may be among those pairs.", "Without the coupling, the conduction edge isn't a threefold level that lies clear of the other bands, so it gets no split-off energy.", "The remaining notes are on the crystal's structure and ground state.", "The ground state's band edges weren't searched for again with spin–orbit coupling, so its gap with that may be too wide."]}, "run_times": {"this_property": ["r²SCAN single point (24 atoms, 12 k-points): 30 s on 4 vCPUs (Intel Xeon).", "r²SCAN single point (24 atoms, 60 k-points): 13 s on 16 vCPUs (Intel Xeon).", "r²SCAN single point with band energies (24 atoms, 12 k-points, bands at 32 k-points): 20 s on 16 vCPUs (Intel Xeon).", "r²SCAN single point with band energies (24 atoms, 12 k-points, bands at 4 k-points): 48 s on 4 vCPUs (Intel Xeon).", "r²SCAN+SOC single point with band energies (24 atoms, 12 k-points, with a search for the band edges over many further k-points): 39 s on 16 vCPUs (Intel Xeon).", "Together these used 24 vCPU-minutes."]}}